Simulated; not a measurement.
{"formula": "Sr3V2H2O5", "space_group": "Immm", "property": "phonon spectrum", "method": {"name": "harmonic phonons by finite displacements in r²SCAN", "program": "The DFT code for the forces and phonopy 4.13 for the interpolation, with our own scripts for the force constants and sums", "known_error": "In our tests of r²SCAN on magnetic insulators, mostly with a U, the highest optical frequency at Γ, without any longitudinal shift, was typically 1% from the measured one and at worst 35% (17 crystals), and the entropy, which lacks the spins' part, up to 22% too low (4)."}, "notes": ["The force constants are from frozen waves at 6 distinct wavevectors, on a superlattice that is at least 7 Å across.", "Its magnetic state has less symmetry than its space group, as has any distortion that comes with it, which can split modes, and where it makes two kinds of one named point, the softer is listed.", "The LO–TO splitting is from Born charges and ε∞ found by perturbation theory with PBEsol+U, on the crystal as relaxed in PBEsol+U, with a U of 2.4 eV on V, so the longitudinal modes and the highest frequency are less sure than the rest.", "The optical frequencies at Γ are without the shift of the longitudinal modes.", "On a superlattice under 10 Å across the displacements may be off by 5% or more, since it has few of the long waves on which they rest.", "The sums over the modes are given whether or not the crystal survives to each temperature, and leave out anharmonicity, thermal expansion and the spins' part.", "An instability between the calculated wavevectors could be missed, as could a weak one to a uniform strain.", "The Debye temperature is that of a Debye spectrum with the same mean frequency, and can lie far from the usual one, which rests on the sound waves.", "The dispersion's lines are in the reciprocal axes of the conventional cell, and run from Γ up to the wave that doubles the primitive cell. A point with * is interpolated, which is least sure for the lowest branches, and can make a real mode imaginary. At ζ = 0 the longitudinal modes have their shift for that direction. On a superlattice under 10 Å across, a low mode with * can be off by half or more, as one was in our test of HfVGe. The moments make some equivalent directions unlike. Each line is only one of those, and its indices don't say which.", "Wavevectors q are in the reciprocal axes of the conventional cell.", "The remaining notes are on the crystal's structure and ground state.", "r²SCAN can choose the wrong magnetic order, or give one to a crystal that really has none."], "caution": "The crystal's structure or ground state is in some doubt; see the notes after the results.", "structure": {"cell": {"a": 3.66, "b": 3.908, "c": 20.593}, "sites": [["Sr", "2a", 0, 0, 0], ["Sr", "4i", 0, 0, 0.1861], ["V", "4i", 0, 0, 0.4035], ["O", "2c", 0.5, 0.5, 0], ["O", "4i", 0, 0, 0.3071], ["O", "4j", 0.5, 0, 0.0951], ["H", "4j", 0.5, 0, 0.4037]], "relaxed_in": "r²SCAN", "starting_structure": "a calculated one from the Materials Cloud three-dimensional crystals database, as copied in the data set Massive Atomic Diversity"}, "values": {"has_imaginary_modes": false, "highest_frequency_cm-1": 1804, "optical_frequencies_at_gamma_cm-1": [97, 105, 105, 110, 170, 171, 175, 179, 181, 181, 201, 232, 249, 260, 261, 284, 289, 328, 335, 349, 353, 426, 468, 540, 553, 563, 645, 838, 842, 843, 853, 1447, 1447], "highest_longitudinal_frequency_at_gamma_cm-1": 1603, "frequencies_at_zone_boundary_cm-1": {"q = (0, 0, 1)": [51, 59, 64, 72, 105, 116, 117, 121, 173, 174, 180, 180, 193, 200, 245, 247, 264, 266, 276, 291, 331, 349, 353, 406, 429, 540, 553, 559, 611, 663, 842, 843, 848, 853, 1447, 1448], "q = (1/2, 0, 1/2)": [107, 107, 109, 122, 136, 136, 147, 157, 187, 198, 214, 217, 230, 250, 257, 269, 290, 292, 295, 308, 344, 354, 392, 408, 420, 483, 506, 545, 558, 602, 759, 761, 762, 774, 1793, 1804], "q = (0, 1/2, 1/2)": [108, 111, 112, 116, 122, 126, 141, 150, 184, 187, 198, 207, 233, 254, 262, 281, 289, 290, 298, 303, 331, 368, 410, 427, 471, 490, 494, 499, 705, 721, 834, 837, 854, 861, 1446, 1447], "q = (1/2, 1/2, 0)": [124, 125, 130, 136, 148, 149, 150, 157, 160, 177, 200, 212, 213, 217, 240, 250, 254, 287, 314, 325, 359, 387, 416, 416, 447, 457, 459, 498, 683, 703, 755, 762, 784, 790, 1782, 1786]}, "dispersion_cm-1": {"(ζ, 0, 0)": {"ζ = 0": [0, 0, 0, 97, 105, 105, 110, 170, 171, 179, 181, 181, 201, 204, 242, 249, 260, 261, 284, 290, 328, 335, 349, 426, 428, 468, 540, 553, 563, 645, 838, 842, 843, 853, 1447, 1603], "ζ = 1/2*": [107, 107, 109, 122, 135, 137, 147, 157, 187, 198, 214, 218, 230, 247, 264, 269, 286, 290, 295, 310, 344, 353, 393, 408, 420, 481, 507, 545, 558, 602, 759, 761, 762, 774, 1793, 1804], "ζ = 1": [51, 59, 64, 72, 105, 116, 117, 121, 173, 174, 180, 180, 193, 200, 245, 247, 264, 266, 276, 291, 331, 349, 353, 406, 429, 540, 553, 559, 611, 663, 842, 843, 848, 853, 1447, 1448]}, "(0, ζ, 0)": {"ζ = 0": [0, 0, 0, 97, 105, 105, 110, 170, 175, 179, 181, 181, 192, 201, 232, 249, 261, 284, 289, 311, 335, 349, 353, 387, 426, 468, 540, 563, 645, 688, 838, 843, 849, 853, 1447, 1447], "ζ = 1/2*": [108, 111, 112, 116, 121, 127, 139, 151, 183, 187, 200, 207, 232, 254, 262, 281, 287, 291, 297, 303, 330, 368, 414, 421, 477, 484, 496, 500, 705, 721, 834, 837, 854, 861, 1446, 1447], "ζ = 1": [51, 59, 64, 72, 105, 116, 117, 121, 173, 174, 180, 180, 193, 200, 245, 247, 264, 266, 276, 291, 331, 349, 353, 406, 429, 540, 553, 559, 611, 663, 842, 843, 848, 853, 1447, 1448]}, "(0, 0, ζ)": {"ζ = 0": [0, 0, 0, 97, 105, 105, 110, 170, 171, 175, 179, 181, 181, 222, 232, 249, 260, 261, 284, 289, 328, 349, 353, 410, 426, 540, 553, 563, 598, 666, 842, 843, 845, 853, 1447, 1447], "ζ = 1/2*": [29, 34, 58, 82, 90, 113, 118, 151, 172, 174, 180, 181, 189, 208, 236, 257, 259, 261, 280, 290, 330, 349, 353, 408, 428, 540, 553, 560, 605, 664, 842, 843, 846, 853, 1447, 1448], "ζ = 1": [51, 59, 64, 72, 105, 116, 117, 121, 173, 174, 180, 180, 193, 200, 245, 247, 264, 266, 276, 291, 331, 349, 353, 406, 429, 540, 553, 559, 611, 663, 842, 843, 848, 853, 1447, 1448]}}, "density_of_states": {"bin_width_cm-1": 100, "percent_of_modes": [3, 25, 24, 12, 10, 4, 4, 6, 6, 0, 0, 0, 0, 0, 1, 1, 1, 2, 0]}, "mean_frequency_cm-1": 421, "mean_frequency_by_element_cm-1": {"Sr": 142, "V": 288, "O": 381, "H": 1070}, "debye_temperature_of_the_mean_frequency_K": 807, "widest_gap_cm-1": 585, "branch_groups": [{"branches": 30, "range_cm-1": [0, 721], "kinetic_energy_percent": {"O": 50, "Sr": 30, "V": 20}}, {"branches": 4, "range_cm-1": [755, 861], "kinetic_energy_percent": {"H": 97}}, {"branches": 2, "range_cm-1": [1446, 1804], "kinetic_energy_percent": {"H": 99}}], "zero_point_energy_meV_per_atom": 78.2, "vibrational_free_energy_meV_per_atom": {"50 K": 78, "100 K": 77, "200 K": 68, "298 K": 51, "600 K": -33, "1000 K": -198}, "vibrational_entropy_J_per_K_mol_atoms": {"50 K": 1.0, "100 K": 4.6, "200 K": 12.6, "298 K": 19.2, "600 K": 33.6, "1000 K": 45.4}, "isochoric_heat_capacity_J_per_K_mol_atoms": {"50 K": 2.7, "100 K": 8.2, "200 K": 14.9, "298 K": 18.3, "600 K": 22.3, "1000 K": 23.8}, "isochoric_specific_heat_at_298_K_J_per_g_K": 0.491, "mean_on_site_force_constant_N_per_m": {"Sr": 118, "V": 289, "O": 160, "H": 78}, "rms_displacement_along_one_axis_at_298_K_Å": {"Sr": 0.074, "V": 0.058, "O": 0.079, "H": 0.144}, "rms_displacement_along_one_axis_at_0_K_Å": {"Sr": 0.039, "V": 0.037, "O": 0.057, "H": 0.135}, "rms_displacement_by_axis_at_298_K_Å": {"Sr": {"a": 0.074, "b": 0.078, "c": 0.069}, "V": {"a": 0.061, "b": 0.054, "c": 0.059}, "O": {"a": 0.091, "b": 0.075, "c": 0.07}, "H": {"a": 0.109, "b": 0.158, "c": 0.161}}}, "ground_state": {"method": "r²SCAN", "program": "dft", "energy_above_hull_meV_per_atom": 0, "magnetic_order": "antiferromagnetic"}, "notes_on_the_results": {"notes": ["The zone's boundary is listed only where a wave doubles the cell. The softest mode there has 58% of its kinetic energy on Sr, 25% on V and 17% on O, and moves the atoms mostly along a. Sr moves furthest.", "The forces are those of its calculated antiferromagnetic order at 0 K.", "The remaining notes are on the crystal's structure and ground state.", "Without a U, the gap in r²SCAN of a compound with moments on an open d shell can be several times too narrow."]}, "run_times": {"this_property": ["r²SCAN single point, 103 runs (spin-polarised): from 28 s (24 atoms, 196 k-points) to 2.2 min (48 atoms, 98 k-points) on 16 vCPUs (AMD EPYC), summing to 1.9 h.", "PBEsol+U single point, 4 runs (24 atoms, spin-polarised): from 11 s (24 k-points, light settings) to 19 s (40 k-points) on 4 vCPUs (AMD EPYC), summing to 59 s.", "PBEsol+U single point (24 atoms, 162 k-points, spin-polarised): 13 s on 16 vCPUs (AMD EPYC).", "PBEsol+U search for the lowest filling of the orbitals, 2 runs (24 atoms, 10 k-points, spin-polarised, light settings): 6 to 22 s each on 4 vCPUs (AMD EPYC).", "PBEsol+U relaxation (24 atoms, 40 k-points, spin-polarised, 5 steps): 10 s on 16 vCPUs (AMD EPYC).", "PBEsol+U single point with band energies, 2 runs (24 atoms, 162 k-points, spin-polarised): 19 s (bands at 20 k-points) and 32 s (bands at 103 k-points) on 16 vCPUs (AMD EPYC).", "PBEsol+U DFPT permittivity and Born charges with their ground state (24 atoms, 108 k-points, further k-points of its own for the field's response, spin-polarised): 2.0 min on 16 vCPUs (AMD EPYC).", "phonopy, phonon spectrum and thermal properties from given force constants (12 atoms): 14 s on 4 vCPUs (Intel Xeon).", "phonopy, phonon density of states from given force constants (12 atoms): 8 s on 4 vCPUs (Intel Xeon).", "phonopy, phonon dispersion from given force constants (12 atoms): 3 s on 4 vCPUs (Intel Xeon).", "Together these used 32 vCPU-hours."]}}